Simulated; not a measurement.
{"formula": "RbBe2F5", "space_group": "C2", "property": "Bader charges", "method": {"name": "r²SCAN, with Bader's analysis of the density", "program": "our DFT code", "known_error": "In our tests on over 100 crystals, our DFT code's and VASP's mean charges of an element differed by 0.01 e in the median, and by about 0.3 e at most, in perchlorates, where our DFT code's match a calculation with all the electrons."}, "notes": ["A Bader charge is not an oxidation state: in a salt it's usually smaller, and in an alloy it also counts how the atoms share the space.", "Our own script averages the atoms' charges, and gives any maximum of the density on a bond between two like atoms of a non-metal or metalloid to those atoms.", "The remaining notes are on the crystal's structure and ground state.", "The gap of a halide in r²SCAN is typically 25 to 35% too narrow, by our tests."], "values": {"mean_charges_e": {"Rb": 0.93, "Be": 1.78, "F": -0.9}, "mean_basin_volumes_Å3": {"Rb": 26.6, "Be": 1.3, "F": 16.5}}, "structure": {"cell": {"a": 8.184, "b": 4.474, "c": 6.157, "beta": 94.76}, "sites": [["Rb", "2a", 0, 0, 0], ["Be", "4c", 0.1657, 0.5839, 0.5885], ["F", "2b", 0, 0.7378, 0.5], ["F", "4c", 0.1622, 0.4804, 0.8179], ["F", "4c", 0.1967, 0.3265, 0.4248]], "relaxed_in": "r²SCAN", "starting_structure": "a calculated one from the Materials Project"}, "ground_state": {"method": "r²SCAN", "program": "our DFT code", "energy_above_hull_meV_per_atom": 0, "magnetic_order": "none"}, "notes_on_the_results": {"notes": ["The remaining notes are on the crystal's structure and ground state.", "The crystal's relaxation began in space group P1 with 8 atoms in the primitive cell, and ended within 0.03 Å of the higher symmetry of space group C2."]}, "run_times": {"this_property": ["Our DFT code, r²SCAN single point with Bader charges (8 atoms, 336 k-points): 22 s on 4 vCPUs (AMD EPYC)."]}}